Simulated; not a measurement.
{"material": "amorphous Ti₀.₈Y₀.₂O₁.₉ on Si", "family": "amorphous insulators on silicon, germanium and other cubic channels", "design": {"channel": "Si", "host": "Ti", "guest": "Y", "share": 0.2, "nitrogen": 0}, "what": "one cell of amorphous Ti₀.₈Y₀.₂O₁.₉", "formula": "Ti32Y8O76", "method": "Quenched from the melt with the learned potential PET-MAD, which also gave the vibrations, and relaxed with its cell in r²SCAN (our DFT code). The gap with vibrations is from one snapshot, so its difference from the gap at rest is noisy. A gap is at Γ. It passes over one filled level for every 20 anions, and up to as many empty ones that are spread over fewer than ten atoms. The number of empty levels that are passed over is 0 in r²SCAN, 0 in HSE06, and in dielectric-dependent PBE0 0 at rest and 1 in the snapshot. So those four gaps may not all end on the same level. With no empty level passed over in each, and the same filled ones, the gaps would be 3.30, 4.50, 4.84 and 4.46 eV. Our DFT code is version 0.2.0, and VASP is version 6.6.1, in our patched build r10. PET-MAD gives forces in two ways, as the gradient of its energy and by a quicker direct prediction, which needn't agree with it. This cell was quenched with the gradient, and the glasses in the method's own check against measurements with the direct forces. The optical permittivity is from r²SCAN in VASP.", "check_against_measurements": {"summary": "This method failed its check, against internal photoemission from one group on 12 channels and photoemission from seven groups on silicon. Between channels, a change in the insulator's conduction edge over the channel's valence edge was 0.68 eV off (root mean square), where 0.5 was allowed and predicting no change gives 0.70. A change of insulator was 0.69 eV off for electrons, against 0.64, and 0.87 for holes, against 0.92. Without silica, both were about twice as far off as predicting no change. Against internal photoemission, the conduction edges of insulators other than silica lay 0.5 eV too low on silicon, on average, and 0.5 eV too high on germanium. Barriers for holes were 0.7 eV too high on average, and Al₂O₃'s and HfO₂'s on silicon 0.9 to 2.3 eV too high. Nine of the alloy channels weren't compared, SiGe among them. The channel's gap, which the barrier for electrons subtracts, is unchecked, as are the density, the permittivity and the bonds.", "properties": {}}, "caveats": ["By our own rule, a cell is partly crystallised if its cations' strongest Bragg peak is over half a perfect crystal's. Glassy ones have 0.15 to 0.4 of it, and some lie between.", "The hybrid's gaps of these glasses can miss those of real films by about 2 eV either way. Silica's is 9.9 eV against a measured 8.9 (Afanas'ev and Stesmans, 2000)."], "quench_ps": 14.1, "partly_crystallised": false, "density_g_cm3": 4.054, "optical_permittivity_zz": 4.877, "gap_ev": {"r2scan": 3.297, "hse06": 4.504, "dielectric_dependent_pbe0": 4.837, "dielectric_dependent_pbe0_with_vibrations": 4.551}, "cations": {"Ti": {"anions_around": 5.438, "median_bond_angstrom": 1.936}, "Y": {"anions_around": 8.0, "median_bond_angstrom": 2.361}}, "largest_force_left_ev_angstrom": 0.026, "structure_from_learned_potential": {"lattice_angstrom": [[11.336, 0.0, 0.0], [0.0, 11.336, 0.0], [0.0, 0.0, 11.336]], "sites_fractional": [["Ti", 0.8661, 0.9426, 0.9634], ["O", 0.085, 0.5381, 0.7207], ["O", 0.4933, 0.806, 0.3213], ["O", 0.7956, 0.3034, 0.931], ["O", 0.3926, 0.2, 0.389], ["O", 0.5159, 0.1584, 0.9123], ["Ti", 0.2004, 0.642, 0.8135], ["Ti", 0.4722, 0.3599, 0.6632], ["O", 0.8784, 0.6776, 0.7975], ["Y", 0.5748, 0.891, 0.6043], ["O", 0.2533, 0.7581, 0.312], ["O", 0.0364, 0.1746, 0.8523], ["Y", 0.4126, 0.5511, 0.0436], ["Y", 0.4558, 0.9565, 0.9526], ["O", 0.3361, 0.9825, 0.3096], ["O", 0.8509, 0.6485, 0.5814], ["O", 0.2433, 0.5793, 0.1554], ["Y", 0.2095, 0.7863, 0.0992], ["O", 0.6973, 0.8247, 0.1853], ["O", 0.5685, 0.4106, 0.0288], ["Ti", 0.6616, 0.1681, 0.4526], ["Ti", 0.1044, 0.816, 0.3589], ["O", 0.5292, 0.9766, 0.7689], ["O", 0.7747, 0.2883, 0.4161], ["Ti", 0.4417, 0.0789, 0.2499], ["Ti", 0.0869, 0.1647, 0.6836], ["O", 0.1697, 0.3125, 0.7095], ["O", 0.9623, 0.1158, 0.5954], ["O", 0.1565, 0.0237, 0.7439], ["O", 0.6055, 0.3104, 0.7423], ["O", 0.7416, 0.1441, 0.7625], ["O", 0.9407, 0.4869, 0.9129], ["O", 0.9942, 0.9476, 0.3893], ["O", 0.8612, 0.4864, 0.366], ["Ti", 0.579, 0.132, 0.7517], ["Ti", 0.4054, 0.5967, 0.5445], ["O", 0.2977, 0.3744, 0.2734], ["O", 0.4061, 0.9734, 0.5267], ["O", 0.6667, 0.7281, 0.7043], ["Ti", 0.9251, 0.5268, 0.7621], ["Ti", 0.8956, 0.6301, 0.4241], ["O", 0.5894, 0.813, 0.9533], ["Y", 0.7181, 0.0141, 0.2031], ["O", 0.763, 0.4731, 0.7071], ["O", 0.197, 0.8641, 0.4939], ["O", 0.858, 0.1586, 0.2086], ["Ti", 0.7108, 0.7397, 0.89], ["Ti", 0.216, 0.5108, 0.3004], ["O", 0.4409, 0.7506, 0.5361], ["O", 0.2753, 0.5893, 0.6337], ["Ti", 0.7829, 0.2421, 0.0901], ["Ti", 0.8647, 0.7602, 0.1721], ["Ti", 0.2625, 0.3184, 0.8704], ["Y", 0.1936, 0.2686, 0.1372], ["O", 0.0842, 0.437, 0.2305], ["Ti", 0.4989, 0.2631, 0.0362], ["O", 0.0191, 0.9399, 0.9257], ["O", 0.7964, 0.8899, 0.813], ["Ti", 0.8477, 0.7994, 0.686], ["Ti", 0.3527, 0.1256, 0.5313], ["Ti", 0.6872, 0.5831, 0.6223], ["O", 0.352, 0.3875, 0.5459], ["Ti", 0.1466, 0.041, 0.9273], ["O", 0.5451, 0.4121, 0.2879], ["O", 0.3662, 0.5445, 0.3941], ["O", 0.9882, 0.8676, 0.631], ["O", 0.6188, 0.0888, 0.5823], ["O", 0.5252, 0.5272, 0.6378], ["O", 0.3494, 0.3586, 0.0146], ["O", 0.6696, 0.5551, 0.4628], ["O", 0.572, 0.3235, 0.4842], ["O", 0.5799, 0.6173, 0.1489], ["O", 0.0275, 0.7239, 0.1788], ["O", 0.1234, 0.6714, 0.9507], ["O", 0.9027, 0.9338, 0.1509], ["O", 0.3829, 0.1776, 0.1384], ["Ti", 0.1918, 0.4451, 0.6056], ["O", 0.8254, 0.7863, 0.0029], ["O", 0.402, 0.7595, 0.0818], ["Y", 0.9403, 0.3175, 0.2986], ["Y", 0.0286, 0.5502, 0.0763], ["O", 0.8386, 0.7442, 0.3347], ["O", 0.8371, 0.5982, 0.1282], ["O", 0.7899, 0.0633, 0.4123], ["O", 0.1028, 0.1, 0.0767], ["O", 0.9584, 0.3087, 0.0796], ["O", 0.0816, 0.1809, 0.2853], ["O", 0.1317, 0.9221, 0.2218], ["O", 0.5853, 0.0942, 0.3331], ["O", 0.7818, 0.0698, 0.0115], ["O", 0.6261, 0.1983, 0.1223], ["O", 0.4319, 0.1906, 0.6604], ["O", 0.1317, 0.4462, 0.4664], ["O", 0.3342, 0.6018, 0.8777], ["Ti", 0.0277, 0.0433, 0.216], ["Ti", 0.6889, 0.4208, 0.3711], ["O", 0.7572, 0.3843, 0.1841], ["O", 0.1995, 0.1364, 0.5581], ["O", 0.6908, 0.5876, 0.9372], ["O", 0.2655, 0.168, 0.9048], ["Ti", 0.4262, 0.3682, 0.3847], ["O", 0.7726, 0.8895, 0.5663], ["Ti", 0.9802, 0.3155, 0.9192], ["Ti", 0.3604, 0.8488, 0.403], ["Ti", 0.5411, 0.7856, 0.1695], ["Ti", 0.6927, 0.5217, 0.0855], ["O", 0.9279, 0.3395, 0.7446], ["O", 0.3798, 0.3914, 0.7831], ["O", 0.0524, 0.6718, 0.4129], ["O", 0.2623, 0.9355, 0.9703], ["Ti", 0.77, 0.3003, 0.7735], ["O", 0.1345, 0.3773, 0.9591], ["O", 0.2105, 0.7895, 0.744], ["Ti", 0.8945, 0.9933, 0.5071], ["Ti", 0.1472, 0.8909, 0.6479], ["O", 0.5183, 0.9704, 0.1417]]}, "structure_after_r2scan": {"lattice_angstrom": [[11.276, 0.179, -0.088], [0.179, 11.225, -0.385], [-0.088, -0.385, 11.21]], "sites_fractional": [["Ti", 0.8749, 0.9387, 0.9606], ["O", 0.0787, 0.5357, 0.7244], ["O", 0.5075, 0.8156, 0.3563], ["O", 0.8003, 0.3065, 0.9329], ["O", 0.3661, 0.1932, 0.3748], ["O", 0.5273, 0.1658, 0.9152], ["Ti", 0.2014, 0.6476, 0.8102], ["Ti", 0.4647, 0.361, 0.6686], ["O", 0.8671, 0.6781, 0.7965], ["Y", 0.5622, 0.892, 0.5812], ["O", 0.2529, 0.7417, 0.3034], ["O", 0.0352, 0.1643, 0.8609], ["Y", 0.428, 0.5525, 0.0314], ["Y", 0.4564, 0.9812, 0.9552], ["O", 0.337, 0.96, 0.2832], ["O", 0.8601, 0.6368, 0.578], ["O", 0.2487, 0.5749, 0.1352], ["Y", 0.2241, 0.7802, 0.0896], ["O", 0.7177, 0.8248, 0.2248], ["O", 0.578, 0.4118, 0.0248], ["Ti", 0.6503, 0.1819, 0.4602], ["Ti", 0.085, 0.8119, 0.333], ["O", 0.5218, 0.9808, 0.7593], ["O", 0.7596, 0.3084, 0.4121], ["Ti", 0.435, 0.0756, 0.2547], ["Ti", 0.0648, 0.1692, 0.6882], ["O", 0.1656, 0.3088, 0.7313], ["O", 0.9466, 0.0997, 0.5977], ["O", 0.1483, 0.0237, 0.7356], ["O", 0.6013, 0.3159, 0.7449], ["O", 0.7397, 0.1413, 0.7592], ["O", 0.9375, 0.4834, 0.9054], ["O", 0.0, 0.969, 0.3785], ["O", 0.8689, 0.5048, 0.3546], ["Ti", 0.5726, 0.1313, 0.7466], ["Ti", 0.3917, 0.608, 0.5601], ["O", 0.298, 0.385, 0.2708], ["O", 0.3869, 0.993, 0.5135], ["O", 0.6624, 0.7279, 0.6885], ["Ti", 0.9179, 0.5298, 0.7556], ["Ti", 0.9372, 0.6271, 0.4302], ["O", 0.5782, 0.8262, 0.9331], ["Y", 0.7269, 0.0259, 0.2103], ["O", 0.767, 0.463, 0.6927], ["O", 0.1857, 0.8662, 0.4803], ["O", 0.8797, 0.1655, 0.2204], ["Ti", 0.7007, 0.7445, 0.8797], ["Ti", 0.2205, 0.5449, 0.29], ["O", 0.4099, 0.7636, 0.549], ["O", 0.2652, 0.5726, 0.6423], ["Ti", 0.8067, 0.2396, 0.0906], ["Ti", 0.8659, 0.7689, 0.1686], ["Ti", 0.2731, 0.3108, 0.8771], ["Y", 0.2019, 0.2685, 0.1359], ["O", 0.0914, 0.4491, 0.2373], ["Ti", 0.5153, 0.2667, 0.0487], ["O", 0.0268, 0.9264, 0.919], ["O", 0.7966, 0.8908, 0.8105], ["Ti", 0.8388, 0.7971, 0.6736], ["Ti", 0.3327, 0.1498, 0.5343], ["Ti", 0.6829, 0.5747, 0.6097], ["O", 0.3247, 0.3579, 0.5477], ["Ti", 0.1522, 0.0315, 0.9238], ["O", 0.5415, 0.3884, 0.2979], ["O", 0.3609, 0.5411, 0.4108], ["O", 0.9793, 0.8551, 0.6141], ["O", 0.6088, 0.0874, 0.5773], ["O", 0.5179, 0.5269, 0.635], ["O", 0.3596, 0.3554, 0.0233], ["O", 0.6595, 0.5583, 0.4521], ["O", 0.5381, 0.3026, 0.5073], ["O", 0.6015, 0.6157, 0.1644], ["O", 0.0397, 0.7228, 0.1784], ["O", 0.1151, 0.6705, 0.945], ["O", 0.9084, 0.9344, 0.1466], ["O", 0.3959, 0.1593, 0.1269], ["Ti", 0.1725, 0.4237, 0.6173], ["O", 0.8116, 0.7937, 0.0051], ["O", 0.42, 0.7469, 0.1121], ["Y", 0.9682, 0.3278, 0.3371], ["Y", 0.0386, 0.5457, 0.0706], ["O", 0.9109, 0.7659, 0.3557], ["O", 0.8472, 0.6066, 0.1197], ["O", 0.7833, 0.0671, 0.4099], ["O", 0.1092, 0.0938, 0.0773], ["O", 0.966, 0.3102, 0.0798], ["O", 0.1035, 0.1877, 0.2885], ["O", 0.1339, 0.916, 0.2183], ["O", 0.5799, 0.1092, 0.3327], ["O", 0.8016, 0.0802, 0.0115], ["O", 0.6455, 0.2029, 0.1291], ["O", 0.4178, 0.194, 0.6794], ["O", 0.0659, 0.3963, 0.5056], ["O", 0.3376, 0.6392, 0.8888], ["Ti", 0.0358, 0.053, 0.2208], ["Ti", 0.6963, 0.4321, 0.3362], ["O", 0.7588, 0.3982, 0.1781], ["O", 0.1788, 0.1482, 0.5585], ["O", 0.675, 0.5953, 0.9295], ["O", 0.2719, 0.1563, 0.9098], ["Ti", 0.4101, 0.3639, 0.3874], ["O", 0.7627, 0.8832, 0.5561], ["Ti", 0.9834, 0.3146, 0.9165], ["Ti", 0.3425, 0.8529, 0.4012], ["Ti", 0.5495, 0.7918, 0.201], ["Ti", 0.704, 0.5273, 0.0742], ["O", 0.9311, 0.3099, 0.7371], ["O", 0.3717, 0.4069, 0.7955], ["O", 0.0977, 0.6341, 0.4036], ["O", 0.2718, 0.9264, 0.9681], ["Ti", 0.7684, 0.2954, 0.7728], ["O", 0.1405, 0.3738, 0.9662], ["O", 0.1991, 0.7881, 0.7352], ["Ti", 0.8863, 0.983, 0.4953], ["Ti", 0.1372, 0.888, 0.6376], ["O", 0.5368, 0.9595, 0.1501]]}, "run_times": ["r²SCAN and HSE06 on the channel's crystal in our DFT code (8 atoms): 26 s on 16 vCPUs (Intel Xeon).", "melt and quench of the insulator on the channel with PET-MAD, 10 runs (220 atoms): 1,236 to 2,366 s each on 16 vCPUs (AMD EPYC).", "r²SCAN relaxation of the stack in our DFT code, 10 runs (220 atoms): 119 to 293 s each on 16 vCPUs (AMD EPYC, Intel Xeon).", "melt, quench and vibrations of the glass with PET-MAD, on its energy's gradient, 6 runs (116 atoms): 3,520 to 4,761 s each on 4 vCPUs (AMD EPYC).", "r²SCAN relaxation of the glass in our DFT code, 6 runs (116 atoms): 169 to 1,050 s each on 16 vCPUs (AMD EPYC, Intel Xeon).", "levels of the glass in our DFT code, once with HSE06 and twice with dielectric-dependent PBE0, 6 runs (116 atoms): 367 to 795 s each on 16 vCPUs (AMD EPYC, Intel Xeon)."]}